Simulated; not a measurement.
{"formula": "Cr3Co2N", "space_group": "P4_132", "property": "electric field gradients and quadrupole couplings", "method": {"name": "r²SCAN", "program": "dft", "known_error": "In our tests on 74 crystals, none a known magnet or with a U, 83 quadrupole couplings lay typically 10% from the measured ones, but small ones can be far off, and in four salts with nearly degenerate d orbitals Fe's Mössbauer splittings were mostly 1.6 to 3 times too large."}, "notes": ["The gradients are for atoms at rest. Vzz is the tensor's principal value of largest size. A coupling is the size of eQVzz/h, for the isotope's tabulated quadrupole moment Q (Stone, IAEA, INDC(NDS)-0833, 2021).", "The remaining notes are on the crystal's structure and ground state.", "r²SCAN can give a metal moments that are too large, or that the real one lacks, and can choose the wrong order.", "r²SCAN puts the magnetic metals Cr, Fe and Co too low in energy beside many of their compounds, so this crystal's energy above the hull may be too high."], "caution": "Some of these results are doubtful; see the notes after them.", "values": {"sites": {"Cr": {"Vzz_1e21_V_per_m2": 3.37, "asymmetry": 0.5, "isotope": "53Cr", "quadrupole_coupling_size_MHz": 12.2, "highest_NQR_line_MHz": 6.36}, "Co": {"Vzz_1e21_V_per_m2": -2.41, "asymmetry": 0.31, "Vzz_axis": "at 77° to its shortest bond (to Co)", "isotope": "59Co", "quadrupole_coupling_size_MHz": 24.5, "highest_NQR_line_MHz": 5.19}, "N": {"Vzz_1e21_V_per_m2": -0.57, "asymmetry": 0.16, "isotope": "14N", "quadrupole_coupling_size_MHz": 0.282, "highest_NQR_line_MHz": 0.223}}}, "structure": {"cell": {"a": 6.387}, "sites": [["Cr", "12d", 0.125, 0.2109, 0.4609], ["Co", "8c", 0.0747, 0.0747, 0.0747], ["N", "4a", 0.375, 0.375, 0.375]], "relaxed_in": "r²SCAN", "starting_structure": "a calculated one from the Alexandria database"}, "ground_state": {"method": "r²SCAN", "program": "dft", "energy_above_hull_meV_per_atom": 152, "magnetic_order": "ferrimagnetic"}, "notes_on_the_results": {"notes": ["By Löwdin's projections, Co's d orbitals hold 7.75 electrons, and dxy + dx²−y² − (dxz + dyz)/2 − dz² is −0.10, with z along the axis of Vzz. These counts move charge from anions to cations, so they compare only between sites with like neighbours, and to about 0.03 electron. A positive imbalance makes Vzz more positive, but uneven p orbitals, which aren't counted, often outweigh it.", "At Cr and N, a coarser mesh of k-points may change the gradient by up to a quarter, or by 0.04 × 10²¹ V/m² where it is small.", "The gradients are those of the magnetic state, whose order, uneven filling of the orbitals or slight distortion can give a site a gradient or an asymmetry that the structure's symmetry forbids. Where it makes a site's atoms differ, the largest is given. Vzz runs from +1.98 to +3.37 at Cr. An NQR line leaves out the hyperfine field of that order, which would split it.", "The remaining notes are on the crystal's structure and ground state.", "A non-collinear magnetic order, of which none was calculated, is likely to be lower.", "In its magnetic order, a distortion strains the crystal by up to 0.3% and shifts atoms by up to 0.04 Å, which is averaged out in the structure that is given."]}, "run_times": {"this_property": ["r²SCAN single point with electric field gradients, 2 runs (24 atoms, spin-polarised): 2.5 min (320 k-points) and 7.9 min (686 k-points) on 16 vCPUs (Intel Xeon).", "r²SCAN single point (24 atoms, 320 k-points, spin-polarised): 3.8 min on 16 vCPUs (Intel Xeon).", "Together these used 3.8 vCPU-hours."]}}